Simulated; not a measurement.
{"formula": "Yb3ScO6", "space_group": "R-3", "property": "magnetic ground state among collinear orders", "method": {"name": "r²SCAN", "program": "dft", "known_error": "On compounds of Ce, Yb and the actinides in our tests, it told rightly whether a magnet has a net moment or is an antiferromagnet in 29 of 41, and gave moments to 30 of 43 that have no magnetic order. Its competing phases and elements may have used any of our builds. Put on one zero, their energies agreed within 0.13 meV per atom in nine of ten, but about one magnetic run in fifty ended in another state."}, "notes": ["The moments are spins alone, and a site's is that within a sphere whose radius is about 0.4 of its atom's shortest bond.", "A label such as O2 counts that element's sites, in the structure's order.", "The values with spin–orbit coupling rest on a further run, with no atom moved and the spins started along c. All the others leave it out.", "r²SCAN binds trivalent Yb too weakly, by about 0.6 eV for each Yb atom beyond its usual error, and divalent YbCl₂ by 0.4, in our tests against measurement. It also puts Yb's filled 4f levels too high, which narrows the gap of a compound of divalent Yb or closes it.", "Beside the open 4f shell of trivalent Ce, Eu or Yb, the gap in r²SCAN usually opens at the 4f levels, and was 4 to 8 times too narrow in our tests on five oxides.", "With spin–orbit coupling a gap in r²SCAN is usually too narrow, so it needn't be nearer the real one than the gap without."], "caution": "Some of these results are doubtful; see the notes after them.", "structure": {"cell": {"a": 9.311, "c": 10.797}, "sites": [["Yb", "18f", 0.0421, 0.2668, 0.2051], ["Sc", "3a", 0, 0, 0], ["Sc", "3b", 0, 0, 0.5], ["O", "18f", 0.0278, 0.2113, 0.4028], ["O", "18f", 0.0278, 0.187, 0.8782]], "relaxed_in": "r²SCAN", "starting_structure": "a guess, made by putting other elements into another crystal's structure, and relaxing or resizing it with learned potentials"}, "values": {"magnetic_order": "ferromagnetic", "kind_of_order_is_decided_in_this_method": false, "net_moment_μB_per_formula_unit": 3.0, "magnetisation_T": 0.26, "site_moments_μB": {"Yb": 0.93, "O2": 0.03}, "with_spin_orbit": {"sizes_of_spin_moments_μB": {"Yb": 0.86}, "net_spin_moment_μB_per_formula_unit": 2.75}, "without_it_on_the_same_k_points": {"sizes_of_spin_moments_μB": {"Yb": 0.93}, "net_spin_moment_μB_per_formula_unit": 3.0}, "list_of_orders": [{"order": "parallel spins", "energy_meV_per_magnetic_atom": 0}, {"order": "spins opposed in 1/3 of the Yb–Yb pairs at 3.43 Å and none at 3.47 Å", "energy_meV_per_magnetic_atom": 0.9}, {"order": "spins opposed in 1/3 of the Yb–Yb pairs at 3.43 Å and 1/3 at 3.47 Å", "energy_meV_per_magnetic_atom": 0.9}, {"order": "spins opposed in 4/9 of the Yb–Yb pairs at 3.43 Å and none at 3.47 Å", "energy_meV_per_magnetic_atom": 1.3}, {"order": "spins opposed in all of the Yb–Yb pairs at 3.43 Å and all at 3.47 Å", "energy_meV_per_magnetic_atom": 1.9}]}, "ground_state": {"method": "r²SCAN", "program": "dft", "energy_above_hull_meV_per_atom": 12}, "notes_on_the_results": {"notes": ["By their coarse meshes of k-points, the list's energies can be several meV off.", "The magnetic order is undecided, since the lowest states are too close to rank with confidence. One of them has opposed spins and no net moment, and the values are for another.", "This is the lowest state found from 14 collinear starts. The list's distances and energies, per Yb, are from rougher runs with fewer k-points, on the structure relaxed from parallel spins. With the full k-points, and relaxed only where that promised a gain, the best other state lies 0.9 meV per Yb higher. The gap depends on the order: in r²SCAN and on the same k-points, another state, with opposed spins and no net moment, has a gap that is 0.12 eV wider. In the rougher runs, an opposed order at +1.9 meV per Yb has a gap in r²SCAN that is 0.20 eV wider than parallel spins'. The list leaves out further states, from +1.4 up."]}}